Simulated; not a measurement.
{"fragment": "CH2CCHC(CH2)O", "formula": "C5H5O", "face": "Mo(110)", "about": "Part of a network of reactions for the thermal atomic layer deposition of Mo on itself. The slab was cut from the crystal at rev-vdW-DF2's lattice (a = 3.149 Å), and is 6.7 Å thick, with its lowest 50% of atoms held. In rev-vdW-DF2's tests of this slab with Cl, CO and an adatom, a finer k-mesh than the energies' moved an energy of adsorption by up to 0.03 eV (1.5%), a wider cell (where the site was the same) by 0.02 eV (0.8%), and more held layers by 0.02 eV (0.9%), where the percentages are of those energies' mean size. ", "method": "Plane-wave PAW DFT. rev-vdW-DF2 made the structures and vibrations, from starts that learned potentials proposed, and r²SCAN+rVV10, optB88-vdW and RPBE are single points on those structures. optB88-vdW is close kin to rev-vdW-DF2, so their agreement shows little, and RPBE has no dispersion, so it binds large fragments too weakly. A star marks what is adsorbed. Each fragment is alone in its cell on a clean face, where a film that grows is crowded and rough. Energies are electronic, with no zero-point energy unless they say so. The slab is Mo64, with its lowest 32 atoms held, in a cell of 1.12 nm² by 22.5 Å, with a dipole correction. Its k-mesh is 2×2 shifted for structures and 3×3 for energies, which are extrapolated from a Gaussian smearing of 0.2 eV. Each energy had a search for lower electronic states. rev-vdW-DF2's also tested for a magnet, and the other methods have spin only where it found one. Free molecules and solids were relaxed in rev-vdW-DF2 too, in cells and meshes of their own, and each method has one cutoff for them and the slab. Atoms count as bonded within 1.22 times the sum of their covalent radii plus 0.1 Å, and hollows of different stacking aren't told apart. Wavenumbers are with the slab held still, so by the reduced mass the stretch of a bond to one of its atoms is too low, by up to about half where that atom is much the lighter.", "search": "The learned potential PET-MAD relaxed 112 starts, which were made by docking it at random sites. It then tried 96 changes to the lowest. Another learned potential relaxed 144 more starts. DFT relaxed 5 of the proposed structures.", "known_errors": ["Against 9 binding energies of H, O and small molecules on Ru, Rh and Ir, derived from measurements, the mean absolute error was 0.33 eV (29% of the mean size) in rev-vdW-DF2, 0.49 (43%) in r²SCAN+rVV10, 0.33 (29%) in optB88-vdW and 0.29 (25%) in RPBE. In rev-vdW-DF2, all of them were too strong. RPBE's error is mostly that of NH₃ and two alkanes, which it binds too weakly or not at all. In rev-vdW-DF2, 7 differences between them of over 0.2 eV (0.61 on average) were 25% off, and 100% had the right sign. So rev-vdW-DF2 missed our pass mark (0.2 eV and 25%, with differences under 50% off and 85% right in sign). Trends between faces are barely tested. No measured case had a halogen, a precursor or a large ligand, or was on Mo or a compound.", "A random 75 early fragments were searched again, about three times as hard and from another seed. In rev-vdW-DF2 that found a state over 0.1 eV lower (3% of a mean formation energy) in 6 of them, by at most 0.8 eV. The larger ones among them had had about 50 to 65 starts on PET-MAD, where later ones have 112."], "first_starts_that_became_something_else_on_PET-MAD": {"CH2C(O)CHCCH* + H*": 4}, "formation_energy_eV": {"reaction": "5 CH4(g) + H2O(g) → CH2CCHC(CH2)O* + 8.5 H2(g)", "rev-vdW-DF2": 2.97, "r²SCAN+rVV10": 3.4, "optB88-vdW": 3.0, "RPBE": 5.26, "range": "2.29 eV, 63% of their mean size (0.43 eV without RPBE)", "signs": "agree"}, "in_rev-vdW-DF2": {"bonded": "C to 2 Mo; C to 3 Mo; C to 1 Mo (×3); O to 2 Mo", "bonds_to_the_slab_Å": {"C1–Mo(s)": [2.19, 2.45], "C4–Mo(s)": [2.26, 2.28, 2.33], "C5–Mo(s)": [2.35], "C7–Mo(s)": [2.44], "C8–Mo(s)": [2.34], "O11–Mo(s)": [2.12, 2.15]}, "own_bonds_Å": {"C1–C4": 1.5, "C4–C5": 1.43, "C5–C7": 1.45, "C7–C8": 1.42, "C7–O11": 1.39}, "bader_charge_e": -1.85, "bader_charges_e": {"C1": -0.38, "C4": -0.55, "C5": -0.13, "C7": 0.38, "C8": -0.21, "O11": -1.11}, "work_function_eV": {"clean": 4.84, "with_it": 4.36}, "d_band_centre_of_the_bonded_atoms_when_clean_eV": -0.21, "largest_move_of_a_slab_atom_Å": 0.17, "wavenumbers_cm-1": "102 154 235 264 286 321 349 394 409 442 510 522 523 611 652 752 819 839 884 955 983 1002 1171 1212 1261 1348 1364 1437 2593 2958 3021 3024 3109", "poses_and_their_eV_above_it_on_the_structures_mesh": [["C to 2 Mo; C to 3 Mo; C to 1 Mo (×3); O to 2 Mo", 0.0], ["C to 2 Mo (×3); H to 1 Mo; C to 3 Mo; C to 1 Mo; O to 2 Mo", 0.16], ["C to 2 Mo; H to 1 Mo; C to 3 Mo (×2); C to 1 Mo (×2); O to 1 Mo", 0.18], ["C to 2 Mo; H to 1 Mo; C to 3 Mo; C to 1 Mo (×3); O to 2 Mo", 0.22], ["C to 2 Mo (×4); H to 1 Mo; C to 1 Mo; O to 2 Mo", 0.31]], "structure_Å": "C1 0.00 0.00 1.92; H2 0.29 -1.07 2.17; H3 0.45 0.63 2.70; C4 -1.46 0.14 1.62; C5 -2.43 -0.70 2.25; H6 -2.14 -1.43 3.00; C7 -3.85 -0.44 2.07; C8 -4.93 -1.30 2.37; H9 -5.87 -0.83 2.67; H10 -4.69 -2.25 2.87; O11 -4.17 0.83 1.63; Mo(s) -0.16 1.17 0.08; Mo(s) 0.88 -1.37 0.10; Mo(s) -2.78 1.33 0.10; Mo(s) -1.98 -1.43 0.06; Mo(s) -4.70 -1.49 0.05; Mo(s) -5.58 1.26 0.05"}, "run_times": ["a search for a fragment's poses with the learned potential PET-MAD (75 atoms): 364 s on 16 vCPUs (AMD EPYC).", "relaxations with a learned potential, and not DFT (75 atoms): 20 s on one shared H100.", "rev-vdW-DF2 relaxation of a slab, 6 runs (64 to 75 atoms): 29 to 377 s each on 16 vCPUs (AMD EPYC, Intel Xeon).", "rev-vdW-DF2 single point on a slab, with a search for lower electronic states, 3 runs (64 to 75 atoms): 19 to 242 s each on 16 vCPUs (AMD EPYC).", "r²SCAN+rVV10 single point on a slab, with a search for lower electronic states, 2 runs (64 to 75 atoms): 120 to 123 s each on 16 vCPUs (AMD EPYC).", "optB88-vdW single point on a slab, with a search for lower electronic states, 2 runs (64 to 75 atoms): 37 to 121 s each on 16 vCPUs (AMD EPYC).", "RPBE single point on a slab, with a search for lower electronic states, 2 runs (64 to 75 atoms): 32 to 69 s each on 16 vCPUs (AMD EPYC).", "rev-vdW-DF2 force constants of an adsorbate by finite differences in the DFT code, 2 runs (75 atoms): 426 to 503 s each on 16 vCPUs (AMD EPYC)."]}